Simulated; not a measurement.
{"title": "HF breaking the Si–N back bond of (*N)₂SiF₂, with H₂O as the proton's relay, on β-Si₃N₄(0001) with 6.0 OH and 6.0 NH per nm² (after 1 HF)", "sort": "cleavage of a back bond", "process": "chemical etching, by neutral molecules or atoms in a vacuum, with no ions, light or solvent", "equation": "(*N)₂SiF₂ + HF(g) + H₂O(g) → (*N)SiF₃ + *NH + H₂O(g)", "notation": "A star marks an atom that is bound to the rest of the solid, a dot a dangling bond, and (g) one molecule or atom in the gas.", "surface": "β-Si₃N₄(0001) with 6.0 OH and 6.0 NH per nm². On the reacting Si atom, F took the place of OH. The surface had already been through (*N)₂(*NH)SiF + HF(g) → (*N)₂SiF₂···*NH₂. Each earlier step gave the lowest such product that a search found, whatever its barrier. The reacting atom also has a dative bond to *NH₂, which the step's equation leaves out.", "molecules": ["HF, hydrogen fluoride", "H₂O, water"], "series": [{"series": "A molecule breaks one of a surface atom's bonds (the etchant: HF; the surface: β-Si₃N₄(0001) with 6.0 OH and 6.0 NH per nm²; the site: 1; the bond: to *N (a back bond); the atom's end groups: F₂; the atom's bonds to the solid: 2; the earlier steps: 1 × HF)", "what_changes": "the proton's relay", "here": "H₂O"}, {"series": "A molecule breaks one of a surface atom's bonds (the etchant: HF; the proton's relay: H₂O; the atom's end groups: F₂; the atom's bonds to the solid: 2; the earlier steps: 1 × HF; the kind of bond: one to the solid)", "what_changes": "the surface and its site, and where an atom has unlike bonds the one that breaks", "here": "β-Si₃N₄(0001) with 6.0 OH and 6.0 NH per nm²; site 1; (*N)₂SiF₂; bond to *N (a back bond)"}, {"series": "A molecule breaks one of a surface atom's bonds (the etchant: HF; the proton's relay: H₂O; the surface: β-Si₃N₄(0001) with 6.0 OH and 6.0 NH per nm²; the site: 1; the atom's end groups at first: F; the kind of bond: one to the solid; the earlier steps' gas: HF)", "what_changes": "the number of earlier steps on that atom, and where an atom has unlike bonds the one that breaks", "here": "1, (*N)₂SiF₂, bond to *N (a back bond)"}], "method": {"slab": "The slab was cut from the bulk crystal, with five atomic planes. Its lowest layers are held at the bulk's places, and their cut bonds are capped with H. Its top was annealed with the learned potential PET-MAD-S 1.6, and r²SCAN+rVV10 then chose among several forms. For this record DFT relaxed all but the 60 held atoms of the slab's 151 (Si₄₅N₆₀H₃₆O₈F₂), in a periodic cell of 13.16 by 13.16 Å at 120° (1.50 nm²) that is 25 Å high. The cell's sides and the held atoms' places were set beforehand, with our DFT code, another plane-wave PAW code.", "dft": "Plane-wave PAW DFT in VASP 6.6.1, with a cutoff of 500 eV, the Γ point alone, Gaussian smearing of 0.01 eV and a dipole correction. Each gas is one molecule in a box, at the same cutoff. The PAW datasets are VASP's F_GW_new, H_GW, N_GW_new, O_GW_new and Si, whose projectors are applied in real space on slabs. Structures were converged on r²SCAN+rVV10's own forces, to 0.03 eV/Å unless a doubt says otherwise, by our optimiser, in which a learned potential only chooses the next point. Each energy is then a single point from a fresh start, with its total moment held at a whole number. Where a closed shell on a slab had orbitals that polarise easily, or a narrow gap, a start with opposed moments was tried too, and a triplet if that won, if the gap was narrow or, in r²SCAN+rVV10, if one atom had filled and empty levels close together. A molecule with a small gap was tried at other total moments. Other methods began from r²SCAN+rVV10's moments, and on a slab kept an open shell's total. The lowest state is given, and that search can miss a lower one. The values in HSE06-D3(BJ), rev-vdW-DF2 and RPBE are such single points on r²SCAN+rVV10's structures, and not those methods' own minima or saddles. RPBE has no dispersion term, so can put a state that dispersion binds, as it does a large adsorbed molecule, far too high. Short launches in RPBE start each run, seed its spins, and print the charges of r²SCAN+rVV10's orbitals, which they then hold still. Their energies and forces, of which VASP can warn, aren't used. HSE06's exact exchange is on VASP's coarser grid (PRECFOCK = Fast), which by an estimate puts about 1% of such cases off by 0.02 to 0.05 eV, or over 10% of a small value.", "search": "Paths were searched with the potential PET-MAD (PET-MAD-S 1.6, learned from r²SCAN without spin), with D3(BJ) added. From 2 choices of reacting atoms it relaxed 163 poses with the bonds half made, tried to climb from 17 of them to saddles, and drove the bonds from 42 other starts, and found 3 paths, repeats included. 5 of the lowest paths were then tried in DFT. The record gives one that runs downhill from the gas if there is one, and otherwise the lowest, preferring those without side reactions. Each saddle has a negative curvature in DFT, and was followed down on both sides. A lower path, or another reaction altogether, may exist. Any barrier between the gas and the path's start wasn't searched for in DFT. Beside those counts, a second search from 30 new starts, with another learned potential, offered DFT two further paths. The path that is given came from it. The lowest product was also sought by a second search, from new starts. Adsorbed forms were then sought again, by 353 relaxations on PET-MAD, this time also keeping those in which a proton passes to a base. Some began on the nearby NH₂ groups, which was only tried for hydrogen halides. DFT relaxed none of the new forms.", "zero_point_terms": "They are harmonic, from the vibrations of 15 atoms at and around the reacting bonds, with all the others held. DFT's are from central differences of 0.03 Å, which soften the turning of an X–H, so that a free H₂'s or HF's reads up to about 200i cm⁻¹. "}, "known_errors": ["Where 17 saddles from the same search were set against experiments, mostly for small molecules on silicon and metals, r²SCAN+rVV10's energy from the gas was off by 0.38 eV on average (70% of their mean size), and too low in 16. Against seven measured activation energies of eliminations from silanes, halodisilanes and germanes in the gas, r²SCAN+rVV10 with zero-point terms was off by 0.18 eV on average (8%), and missed our mark on the changes between like reactions (0.28 eV off, or about 100% of their mean size). On those molecules ωB97M-V (7%) and CCSD(T) (5%) met our marks. The highest step of one atom's removal didn't predict the measured activation energies of eight whole etches of Si and SiO₂, and missed our mark. Three of those, all by halogens or their atoms, had a stage for which no path to a stable product was found, and the other five were off by 0.8 eV on average (about 80%). These checks, and any counts of repeated searches, are from calculations in our DFT code, another code. The quickest 26 of 28 steps that were searched afresh in both codes had the same sort of outcome, though in one a search found only a part of the path. Their r²SCAN+rVV10 barriers and other energies differed by a mean 0.018 eV (under 2%), and by at most 0.05 eV but for two reaction energies (0.13 and 0.28 eV), whose searches probably found different products. The other 2 weren't compared.", "In a random 44 steps with a whole barrier, a harder search from another seed moved that by a mean 0.04 eV (3%), and lowered no highest saddle by over 0.05 eV, but in two it found only a barrier 0.3 or 0.5 eV (5 or 48%) higher. Of eight with a partial or stray path, it lowered one by 1.05 eV (75% of those barriers' mean). Of 11 with no barrier, it gave a saddle in one. ", "Energies are electronic ones, extrapolated to no smearing, with no zero-point, thermal or entropy terms and no spin–orbit coupling. They hold for this slab and coverage, and the slab's size wasn't varied for this case.", "A lower adsorbed form may still lie nearby. ", "A surface that earlier steps prepared may not be in its lowest form. "], "doubts": ["Some of these results are doubtful; see the notes after them."], "reacting_bonds": {"mechanism_searched": "The reacting Si atom gains F, and the N atom from which it parts gains H. The proton goes by way of H₂O, which takes it and gives up one of its own.", "site_and_mechanism": "by a relay", "bonds_to_form": ["Si85–F152", "O154–H153", "N94–H155"], "bonds_to_break": ["F152–H153", "O154–H155", "Si85–N94"]}, "outcome": "4 saddles were found on the path.", "values": [{"quantity": "barrier", "definition": "The energy of saddle 2 less that of the adsorbed complex. It's the path's largest rise from a minimum to a later saddle. The path itself starts 0.13 eV above the latter, and no barrier between those two was calculated. Each method takes its own largest such value, among the sound states that it calculated, so in rev-vdW-DF2 it's from the adsorbed complex to saddle 3; and in RPBE it's from the adsorbed complex to saddle 4.", "eV": {"r²SCAN+rVV10": 1.37, "HSE06-D3(BJ)": 1.55, "rev-vdW-DF2": 1.43, "RPBE": 1.79}}, {"quantity": "saddle's energy from the gas", "definition": "The energy of saddle 2 less that of the reactants apart. It's negative where the saddle lies below the gas's level. Each method takes its own largest such value, among the sound states that it calculated, so in rev-vdW-DF2 it's from the reactants apart to saddle 3; and in RPBE it's from the reactants apart to saddle 4.", "eV": {"r²SCAN+rVV10": -0.15, "HSE06-D3(BJ)": 0.14, "rev-vdW-DF2": -0.01, "RPBE": 0.91}}, {"quantity": "reverse barrier", "definition": "The energy of saddle 2 less that of the path's end. It's the largest such rise on the way back from the path's end. Each method takes its own largest such value, among the sound states that it calculated, so in rev-vdW-DF2 it's from the path's end to saddle 3; and in RPBE it's from the path's end to saddle 4.", "eV": {"r²SCAN+rVV10": 1.26, "HSE06-D3(BJ)": 1.28, "rev-vdW-DF2": 1.12, "RPBE": 0.99}}, {"quantity": "largest rise", "definition": "Each method's own largest rise from one state to a later one, between the reactants and the products, among the states that it calculated. In r²SCAN+rVV10 it's from the adsorbed complex to saddle 2.", "eV": {"r²SCAN+rVV10": 1.37, "HSE06-D3(BJ)": 1.55, "rev-vdW-DF2": 1.43, "RPBE": 1.79}}, {"quantity": "adsorption energy", "definition": "The energy of the adsorbed complex less that of the reactants apart. It's negative where the gas binds, before it reacts. Only places near the reacting sites were searched.", "eV": {"r²SCAN+rVV10": -1.52, "HSE06-D3(BJ)": -1.4, "rev-vdW-DF2": -1.44, "RPBE": -0.88}}, {"quantity": "reaction energy", "definition": "The energy of the products apart less that of the reactants apart. It's negative where the step releases energy. The surface after was relaxed from this path's end, and may not be in its lowest form.", "eV": {"r²SCAN+rVV10": -0.9, "HSE06-D3(BJ)": -0.68, "rev-vdW-DF2": -0.68, "RPBE": 0.11}}, {"quantity": "reaction energy to the lowest product found", "definition": "The same equation's energy, to the lowest product of a separate search over sites and conformers, which a learned potential proposed and DFT relaxed. No path to that product was calculated. This case's series take this value. Its route or site: by a relay. In it N79 is bonded to H155, Si43 and Si67; Si85 is bonded to F150, F152, F149 and N94; F152 is bonded to Si85; H155 is bonded to N79. The lowest product also has Si85–N99 parted, which its energy includes.", "eV": {"r²SCAN+rVV10": -1.81, "HSE06-D3(BJ)": -1.58, "rev-vdW-DF2": -1.61, "RPBE": -1.78}, "agreement": "The slab's 3 methods with dispersion agree on the sign, and span 0.23 eV, or 13% of r²SCAN+rVV10's value. RPBE, without dispersion, has the same sign as r²SCAN+rVV10."}, {"quantity": "reaction energy before anything leaves", "definition": "The energy of the path's end less that of the reactants apart.", "eV": {"r²SCAN+rVV10": -1.41, "HSE06-D3(BJ)": -1.14, "rev-vdW-DF2": -1.13, "RPBE": -0.08}}, {"quantity": "desorption energy of what leaves", "definition": "The energy of the products apart less that of the path's end. It includes the surface's relaxation afterwards, and no barrier to it was searched for. In r²SCAN+rVV10 its surface after the step lies 0.91 eV above the lowest product found, so a better way to the gas may need up to that much less.", "eV": {"r²SCAN+rVV10": 0.51, "HSE06-D3(BJ)": 0.46, "rev-vdW-DF2": 0.46, "RPBE": 0.19}}], "notes": ["Where two minima follow each other on the path, the saddle between them wasn't located. They can differ in conformation or in bonding.", "The first search's path had its top at -0.15 eV from the reactants apart in r²SCAN+rVV10, and a saddle at which none of the step's bonds was clearly changing. So the search was repeated from another seed. That gave a path whose saddles and end reach -0.15 eV, and whose reaction energy, with any further reactions, is -0.90 eV. It was less sound or not clearly better, so this record gives the first. The first's reaction energy is -0.90 eV.", "No rate is given, since the barrier or the vibrations that were calculated don't support one."], "states": {"about": "All of these are r²SCAN+rVV10's, unless a key names another method. An atom's number is its place in the cell, and a bonded neighbour is any atom within about 1.3 times the sum of the covalent radii, which at a saddle can be a mere contact. Energies count from the surface before the step, with any arriving gas far away. An imaginary wavenumber is from DFT's curvature along a direction that the optimiser's model gave, so its size is roughly a lower limit. Stiff vibrations are the harmonic ones above 1300 cm⁻¹, of the atoms around the reacting bonds alone. A slab's gap and edges are those of the whole thin slab at its k-points, surface states and underside included, so they aren't the material's own. Where a molecule has no bound empty level, its LUMO is a state of its box. The dipole is the whole cell's, and is positive where its positive end is on top. Bader's charges are from VASP's smooth valence density, in basins that critic2 found, and in tests lay up to 0.23 e from those of our DFT code (about 6% of Si's, and 10% of H's). ", "in_order": [{"state": "the surface before the step", "is": "a minimum", "lengths_Å": {"Si85–N94": 1.74}, "stiff_vibrations_per_cm": [1612, 3236, 3257], "bonded_neighbours_Å": {"Si85": "F150 1.66, F149 1.67, N94 1.74, N79 1.82, N99 1.92", "N94": "Si91 1.72, Si88 1.73, Si85 1.74"}, "bader_charges_e": {"Si85": 3.18, "N94": -2.3}, "gap_eV": {"r²SCAN+rVV10": 4.62, "HSE06-D3(BJ)": 5.03}, "band_edges_from_the_vacuum_eV": {"r²SCAN+rVV10": {"highest_filled": -6.4, "lowest_empty": -1.77}, "HSE06-D3(BJ)": {"highest_filled": -7.04, "lowest_empty": -2.01}}, "dipole_e_Å": -1.04}, {"state": "the first arriving gas", "is": "a molecule of HF", "lengths_Å": {"F152–H153": 0.92}, "stiff_vibrations_per_cm": [4055], "bonded_neighbours_Å": {"F152": "H153 0.92", "H153": "F152 0.92"}, "bader_charges_e": {"F152": -0.77, "H153": 0.77}, "homo_lumo_gap_eV": {"r²SCAN+rVV10": 9.72, "HSE06-D3(BJ)": 10.73}}, {"state": "the second arriving gas", "is": "a molecule of H₂O", "lengths_Å": {"O154–H155": 0.96}, "stiff_vibrations_per_cm": [1629, 3778, 3882], "bonded_neighbours_Å": {"O154": "H155 0.96, H156 0.96", "H155": "O154 0.96"}, "bader_charges_e": {"O154": -1.25, "H155": 0.62}, "homo_lumo_gap_eV": {"r²SCAN+rVV10": 7.19, "HSE06-D3(BJ)": 7.95}}, {"state": "the adsorbed complex", "is": "a minimum off the path, the lowest that was found with the gas whole, which may lie at another site", "energy_eV": -1.52, "lengths_Å": {"O154–H153": 1.4, "F152–H153": 1.02, "O154–H155": 0.98, "F152–H141": 1.54, "H155–F150": 1.8}, "stiff_vibrations_per_cm": [1312, 1615, 1641, 2350, 3061, 3244, 3556, 3600], "bonded_neighbours_Å": {"H141": "O138 1.00", "F150": "Si85 1.69", "F152": "H153 1.02", "H153": "F152 1.02", "O154": "H156 0.97, H155 0.98", "H155": "O154 0.98"}, "bader_charges_e": {"H141": 0.71, "F150": -0.85, "F152": -0.8, "H153": 0.74, "O154": -1.31, "H155": 0.68, "sum over the atoms from the gas": 0.0}, "gap_eV": {"r²SCAN+rVV10": 4.63, "HSE06-D3(BJ)": 5.0}, "dipole_e_Å": -1.39}, {"state": "the path's start", "is": "a minimum", "energy_eV": -1.39, "lengths_Å": {"Si85–F152": 4.74, "O154–H153": 1.43, "N94–H155": 2.81, "F152–H153": 1.0, "O154–H155": 0.97, "Si85–N94": 1.73}}, {"state": "saddle 1", "is": "a saddle", "energy_eV": -0.66, "lengths_Å": {"Si85–F152": 4.42, "O154–H153": 1.02, "N94–H155": 1.24, "F152–H153": 1.54, "O154–H155": 1.34, "Si85–N94": 1.82}, "angles_deg": {"H153–F152–Si85": 47, "N94–Si85–F152": 59, "F152–H153–O154": 166, "H155–O154–H153": 108, "O154–H155–N94": 169, "Si85–N94–H155": 95}, "imaginary_wavenumber_per_cm": 649, "stiff_vibrations_per_cm": [1460, 1584, 1613, 1687, 2834, 3199, 3279, 3741], "bonded_neighbours_Å": {"Si85": "F149 1.65, F150 1.68, N79 1.78, N94 1.82, N99 1.92", "N94": "H155 1.24, Si91 1.79, Si85 1.82, Si88 1.84", "F152": "none", "H153": "O154 1.02", "O154": "H156 0.97, H153 1.02", "H155": "N94 1.24"}, "bader_charges_e": {"Si85": 3.17, "N94": -2.17, "F152": -0.81, "H153": 0.7, "O154": -1.29, "H155": 0.56}, "gap_eV": {"r²SCAN+rVV10": 4.63, "HSE06-D3(BJ)": 5.02}, "dipole_e_Å": -1.13}, {"state": "intermediate 1", "is": "a minimum", "energy_eV": -0.93, "lengths_Å": {"Si85–F152": 5.55, "O154–H153": 0.97, "N94–H155": 1.08, "F152–H153": 3.32, "O154–H155": 1.67, "Si85–N94": 1.84}}, {"state": "saddle 2", "is": "a saddle", "energy_eV": -0.15, "lengths_Å": {"Si85–F152": 3.59, "O154–H153": 0.99, "N94–H155": 1.09, "F152–H153": 1.62, "O154–H155": 1.63, "Si85–N94": 1.84}, "angles_deg": {"H153–F152–Si85": 73, "N94–Si85–F152": 52, "F152–H153–O154": 147, "H155–O154–H153": 87, "O154–H155–N94": 174, "Si85–N94–H155": 98}, "bonded_neighbours_Å": {"Si85": "F149 1.64, F150 1.67, N79 1.78, N94 1.84, N99 1.92", "N94": "H155 1.09, Si91 1.82, Si85 1.84, Si88 1.88", "F152": "Si88 2.16", "H153": "O154 0.99", "O154": "H156 0.96, H153 0.99", "H155": "N94 1.09"}, "bader_charges_e": {"Si85": 3.17, "N94": -2.12, "F152": -0.84, "H153": 0.69, "O154": -1.31, "H155": 0.55}, "gap_eV": {"r²SCAN+rVV10": 4.64, "HSE06-D3(BJ)": 5.04}, "dipole_e_Å": -0.96, "other_bonds_since_the_reactants": "Si88–F152 formed"}, {"state": "intermediate 2", "is": "a minimum", "energy_eV": -0.22, "lengths_Å": {"Si85–F152": 3.44, "O154–H153": 0.97, "N94–H155": 1.07, "F152–H153": 1.85, "O154–H155": 1.77, "Si85–N94": 1.84}, "other_bonds_since_the_reactants": "Si88–F152 formed"}, {"state": "intermediate 3", "is": "a minimum", "energy_eV": -0.19, "lengths_Å": {"Si85–F152": 3.62, "O154–H153": 0.97, "N94–H155": 1.03, "F152–H153": 1.83, "O154–H155": 3.82, "Si85–N94": 2.17}, "other_bonds_since_the_reactants": "Si88–F152 formed"}, {"state": "saddle 3", "is": "a saddle", "energy_eV": -0.18, "lengths_Å": {"Si85–F152": 3.79, "O154–H153": 0.98, "N94–H155": 1.02, "F152–H153": 1.78, "O154–H155": 3.87, "Si85–N94": 2.5}, "angles_deg": {"H153–F152–Si85": 144, "N94–Si85–F152": 41, "F152–H153–O154": 142, "H155–O154–H153": 43, "O154–H155–N94": 118, "Si85–N94–H155": 83}, "stiff_vibrations_per_cm": [1625, 1629, 3003, 3255, 3405, 3575, 3837], "bonded_neighbours_Å": {"Si85": "F149 1.58, F150 1.62, N79 1.69, N99 1.79", "N94": "H155 1.02, Si91 1.74, Si88 1.80", "F152": "Si88 1.81", "H153": "O154 0.98", "O154": "H156 0.96, H153 0.98", "H155": "N94 1.02"}, "bader_charges_e": {"Si85": 3.16, "N94": -1.96, "F152": -0.87, "H153": 0.69, "O154": -1.29, "H155": 0.47}, "gap_eV": {"r²SCAN+rVV10": 4.62, "HSE06-D3(BJ)": 5.03}, "dipole_e_Å": -0.73, "other_bonds_since_the_reactants": "Si88–F152 formed"}, {"state": "intermediate 4", "is": "a minimum", "energy_eV": -0.19, "lengths_Å": {"Si85–F152": 3.98, "O154–H153": 0.98, "N94–H155": 1.02, "F152–H153": 1.76, "O154–H155": 3.94, "Si85–N94": 2.86}, "other_bonds_since_the_reactants": "Si88–F152 formed"}, {"state": "intermediate 5", "is": "a minimum", "energy_eV": -0.95, "lengths_Å": {"Si85–F152": 3.59, "O154–H153": 1.0, "N94–H155": 1.02, "F152–H153": 1.61, "O154–H155": 3.38, "Si85–N94": 3.31}, "other_bonds_since_the_reactants": "Si85–N103 formed"}, {"state": "saddle 4", "is": "a saddle", "energy_eV": -0.24, "lengths_Å": {"Si85–F152": 2.64, "O154–H153": 1.0, "N94–H155": 1.03, "F152–H153": 1.56, "O154–H155": 2.09, "Si85–N94": 3.4}, "angles_deg": {"H153–F152–Si85": 114, "N94–Si85–F152": 67, "F152–H153–O154": 163, "H155–O154–H153": 85, "O154–H155–N94": 141, "Si85–N94–H155": 74}, "stiff_vibrations_per_cm": [1575, 1664, 3015, 3055, 3341, 3452, 3852], "bonded_neighbours_Å": {"Si85": "F150 1.60, F149 1.60, N79 1.76, N99 1.89, N103 1.97", "N94": "H155 1.03, Si91 1.72, Si88 1.75", "F152": "none", "H153": "O154 1.00", "O154": "H156 0.96, H153 1.00", "H155": "N94 1.03"}, "bader_charges_e": {"Si85": 3.18, "N94": -2.0, "F152": -0.81, "H153": 0.71, "O154": -1.37, "H155": 0.49}, "gap_eV": {"r²SCAN+rVV10": 4.64, "HSE06-D3(BJ)": 5.04}, "dipole_e_Å": -0.87, "other_bonds_since_the_reactants": "Si85–N103 formed"}, {"state": "the path's end", "is": "a minimum", "energy_eV": -1.41, "lengths_Å": {"Si85–F152": 1.69, "O154–H153": 0.97, "N94–H155": 1.02, "F152–H153": 1.96, "O154–H155": 2.39, "Si85–N94": 3.44}, "stiff_vibrations_per_cm": [1592, 1632, 3087, 3453, 3493, 3706, 3854], "bonded_neighbours_Å": {"Si85": "F150 1.65, F152 1.69, F149 1.70, N79 1.85, N99 1.89, N103 2.00", "N94": "H155 1.02, Si91 1.71, Si88 1.73", "F152": "Si85 1.69", "H153": "O154 0.97", "O154": "H156 0.96, H153 0.97", "H155": "N94 1.02"}, "bader_charges_e": {"Si85": 3.23, "N94": -1.99, "F152": -0.86, "H153": 0.68, "O154": -1.32, "H155": 0.47}, "gap_eV": {"r²SCAN+rVV10": 4.64, "HSE06-D3(BJ)": 5.01}, "dipole_e_Å": -0.61, "other_bonds_since_the_reactants": "Si85–N103 formed"}, {"state": "the surface after the step", "is": "a minimum", "lengths_Å": {"Si85–F152": 1.68, "N94–H155": 1.01, "Si85–N94": 3.48}, "stiff_vibrations_per_cm": [1581, 3254, 3452, 3498], "bonded_neighbours_Å": {"Si85": "F150 1.65, F152 1.68, F149 1.70, N79 1.85, N99 1.90, N103 1.99", "N94": "H155 1.01, Si91 1.71, Si88 1.72", "F152": "Si85 1.68", "H155": "N94 1.01"}, "bader_charges_e": {"Si85": 3.24, "N94": -2.01, "F152": -0.86, "H155": 0.48}, "gap_eV": {"r²SCAN+rVV10": 4.63, "HSE06-D3(BJ)": 5.03}, "band_edges_from_the_vacuum_eV": {"r²SCAN+rVV10": {"highest_filled": -6.21, "lowest_empty": -1.58}, "HSE06-D3(BJ)": {"highest_filled": -6.85, "lowest_empty": -1.82}}, "dipole_e_Å": -0.89, "other_bonds_since_the_reactants": "Si85–N103 formed"}, {"state": "the leaving gas", "is": "a molecule of H₂O", "lengths_Å": {"O154–H153": 0.96}, "stiff_vibrations_per_cm": [1636, 3782, 3886], "bonded_neighbours_Å": {"H153": "O154 0.96", "O154": "H156 0.96, H153 0.96"}, "bader_charges_e": {"H153": 0.61, "O154": -1.24}, "homo_lumo_gap_eV": {"r²SCAN+rVV10": 7.19, "HSE06-D3(BJ)": 7.95}}]}, "structures": {"about": "Positions in Å of the reacting groups and the atoms that hold them, with the vacuum along +z. The minima and saddles are r²SCAN+rVV10's. The slab is periodic in its plane, so two bonded atoms may be printed a cell apart.", "the path's start": "N79 1.91 1.38 11.62; Si85 1.68 2.13 13.26; Si88 3.92 4.05 12.98; Si91 1.18 5.12 13.00; N94 2.23 3.77 13.16; N99 -0.19 2.40 12.96; N103 2.13 -1.08 12.94; F149 2.90 1.22 13.89; F150 1.07 2.03 14.84; F152 5.50 2.67 16.00; H153 4.52 2.81 16.15; O154 3.16 3.21 16.33; H155 3.14 4.02 15.80; H156 2.46 2.64 15.96", "saddle 1": "N79 1.91 1.37 11.61; Si85 1.65 2.02 13.24; Si88 3.99 4.08 12.98; Si91 1.16 5.13 13.04; N94 2.23 3.73 13.37; N99 -0.20 2.43 12.93; N103 2.13 -1.09 12.94; F149 2.96 1.23 13.87; F150 0.97 1.67 14.74; F152 5.25 3.05 15.59; H153 3.75 3.18 15.87; O154 2.76 3.40 15.86; H155 2.42 3.68 14.60; H156 2.28 2.59 16.06", "saddle 2": "N79 1.91 1.38 11.62; Si85 1.65 2.01 13.27; Si88 4.05 4.06 13.17; Si91 1.14 5.16 13.00; N94 2.22 3.75 13.42; N99 -0.20 2.44 12.94; N103 2.13 -1.09 12.94; F149 2.94 1.21 13.89; F150 0.96 1.69 14.76; F152 4.44 3.26 15.14; H153 3.12 3.47 16.06; O154 2.23 3.89 16.14; H155 2.16 3.85 14.51; H156 1.63 3.19 16.40", "saddle 3": "N79 1.90 1.29 11.55; Si85 1.17 1.52 13.06; Si88 3.91 3.99 13.32; Si91 1.14 5.23 12.98; N94 2.12 3.83 13.29; N99 -0.31 2.53 13.06; N103 2.31 -1.13 12.91; F149 2.00 1.44 14.40; F150 0.19 0.25 13.31; F152 3.90 3.30 15.00; H153 4.25 4.21 16.48; O154 4.53 5.09 16.80; H155 1.97 3.65 14.29; H156 3.86 5.37 17.43", "saddle 4": "N79 1.95 1.25 11.55; Si85 1.00 0.77 12.95; Si88 3.90 4.02 13.02; Si91 1.15 5.29 13.08; N94 2.18 3.94 13.32; N99 -0.04 2.34 12.86; N103 2.05 -0.90 12.94; F149 0.74 0.71 14.53; F150 -0.20 -0.06 12.29; F152 3.20 0.90 14.39; H153 3.21 2.04 15.45; O154 3.22 2.94 15.90; H155 2.08 3.57 14.27; H156 3.01 2.79 16.83", "the path's end": "N79 1.97 1.27 11.54; Si85 1.01 0.78 13.05; Si88 3.91 4.05 13.02; Si91 1.14 5.32 13.07; N94 2.20 4.00 13.31; N99 -0.04 2.35 12.91; N103 2.05 -0.92 12.95; F149 0.17 0.27 14.44; F150 -0.08 0.01 12.08; F152 2.16 1.38 14.13; H153 2.91 2.16 15.77; O154 3.34 2.95 16.11; H155 2.03 3.52 14.19; H156 3.34 2.86 17.07"}, "notes_on_the_results": {"doubts": ["The crystal's own narrow channels run straight through the slab, to its held back. Its lowest empty level lies at its back.", "Another proposed path, which might be lower, came to nothing in DFT. What stays took another site.", "At saddle 2 none of the step's own bonds is clearly forming or breaking: each is either well beyond a bond's length or little changed by the unstable mode, in which F152 moves most. So it's either a very loose saddle or that of another motion on the way, such as a group's turning. Values that rest on it are this path's, and a better path may lie lower."]}, "run_times": ["r²SCAN+rVV10 relaxation in VASP, with the learned potential PET-MAD choosing the steps (149 atoms): 669 s on 16 vCPUs (AMD EPYC).", "r²SCAN+rVV10 single point in VASP, after a rough start in RPBE, 59 runs (149 to 156 atoms): 264 to 917 s each on 32 vCPUs (AMD EPYC, Intel Xeon).", "search for the lowest product with the learned potential PET-MAD and D3(BJ), 5 runs (151 to 156 atoms): 343 to 844 s each on 16 vCPUs (AMD EPYC, Intel Xeon).", "r²SCAN+rVV10 relaxation in VASP, with the learned potential PET-MAD choosing the steps, 36 runs (149 to 156 atoms): 275 to 1,357 s each on 32 vCPUs (AMD EPYC, Intel Xeon).", "r²SCAN+rVV10 relaxation of a molecule in VASP, with the learned potential PET-MAD choosing the steps, 4 runs (2 to 3 atoms): 75 to 112 s each on 8 vCPUs (AMD EPYC).", "r²SCAN+rVV10 single point of a molecule in VASP, after a rough start in RPBE, 4 runs (2 to 3 atoms): 91 to 116 s each on 8 vCPUs (AMD EPYC).", "relaxations with the learned potential PET-MAD and D3(BJ) (151 atoms): 743 s on 8 vCPUs (AMD EPYC).", "search for the step's paths with the learned potential PET-MAD and D3(BJ), 2 runs (156 atoms): 17,315 to 37,605 s each on 16 vCPUs (AMD EPYC).", "starts for a second search with the learned potential PET-MAD and D3(BJ), 2 runs (156 atoms): 491 to 591 s each on 8 vCPUs (AMD EPYC).", "searches for saddles and their ends with a learned potential, and not DFT, 2 runs (156 atoms): 258 to 302 s each on one shared H100.", "single points on a second search's paths with the learned potential PET-MAD and D3(BJ), 2 runs (156 atoms): 235 to 368 s each on 4 vCPUs (AMD EPYC).", "r²SCAN+rVV10 search for saddles and their ends in VASP, with the learned potential PET-MAD choosing the steps, 2 runs (156 atoms): 21,441 to 25,846 s each on 32 vCPUs (AMD EPYC).", "first guesses at the step's saddles with the learned potential PET-MAD and D3(BJ) (153 atoms): 477 s on 16 vCPUs (AMD EPYC).", "relaxations with a learned potential, and not DFT (153 atoms): 36 s on one shared H100.", "rev-vdW-DF2 single point in VASP, after a rough start in RPBE, 18 runs (151 to 156 atoms): 195 to 349 s each on 16 vCPUs (AMD EPYC, Intel Xeon).", "RPBE single point in VASP, after a rough start in RPBE, 18 runs (151 to 156 atoms): 148 to 282 s each on 16 vCPUs (AMD EPYC, Intel Xeon).", "HSE06-D3(BJ) single point in VASP, after a rough start in RPBE, 18 runs (151 to 156 atoms): 395 to 1,018 s each on 32 vCPUs (AMD EPYC, Intel Xeon).", "rev-vdW-DF2 single point of a molecule in VASP, after a rough start in RPBE, 4 runs (2 to 3 atoms): 34 to 47 s each on 8 vCPUs (AMD EPYC, Intel Xeon).", "RPBE single point of a molecule in VASP, after a rough start in RPBE, 4 runs (2 to 3 atoms): 17 to 24 s each on 8 vCPUs (AMD EPYC, Intel Xeon).", "HSE06-D3(BJ) single point of a molecule in VASP, after a rough start in RPBE, 4 runs (2 to 3 atoms): 25 to 35 s each on 8 vCPUs (AMD EPYC, Intel Xeon).", "r²SCAN+rVV10 force constants by finite differences in VASP, 16 runs (151 to 156 atoms): 6,089 to 11,828 s each on 32 vCPUs (AMD EPYC, Intel Xeon).", "r²SCAN+rVV10 force constants by finite differences in VASP, 4 runs (2 to 3 atoms): 263 to 541 s each on 8 vCPUs (AMD EPYC, Intel Xeon).", "search for adsorbed complexes with the learned potential PET-MAD and D3(BJ), 3 runs (156 atoms): 894 to 1,583 s each on 16 vCPUs (AMD EPYC, Intel Xeon)."]}